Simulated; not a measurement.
{"formula": "FeAsP", "space_group": "Pmn2_1", "property": "spin–orbit splittings at the band edges", "method": {"name": "r²SCAN with spin–orbit coupling", "program": "dft", "known_error": "In our tests on 11 semiconductors with no atom heavier than tellurium, r²SCAN's split-off energies were typically 5% under the measured ones (in Carrier and Wei, arXiv:cond-mat/0403409), while its gaps are usually too narrow, and its spin splittings have had only one test against measurement (Sakano et al., arXiv:1205.3005)."}, "notes": ["The bands, and so the gap, were made self-consistent with spin–orbit coupling, with no atom moved.", "Coordinates of k are in the reciprocal axes of the conventional cell.", "The remaining notes are on the crystal's structure and ground state.", "r²SCAN puts the magnetic metals Cr, Fe and Co too low in energy beside many of their compounds, so one that has been made can seem unstable, most of all where that element is among its competing phases."], "structure": {"cell": {"a": 2.797, "b": 5.095, "c": 5.797}, "sites": [["Fe", "2a", 0, 0.2327, 0], ["As", "2a", 0, 0.4207, 0.3725], ["P", "2a", 0, 0.0697, 0.6404]], "relaxed_in": "r²SCAN", "starting_structure": "a calculated one from the Alexandria database"}, "values": {"r²SCAN_gap_without_the_coupling_eV": 0.58, "r²SCAN_gap_with_the_coupling_eV": 0.56, "valence_top_at": "near k = (0.19, 0, 0.5)", "conduction_bottom_at": "near k = (0.27, 0, 0)", "valence_spin_splitting_meV": 0, "conduction_spin_splitting_meV": 5}, "ground_state": {"method": "r²SCAN", "program": "dft", "energy_above_hull_meV_per_atom": 31, "magnetic_order": "none"}, "notes_on_the_results": {"notes": ["Without the coupling, neither edge is a threefold level that lies clear of the other bands, so no split-off energy is given.", "Spins at the valence edge: the band's two branches lie within 1 meV of each other. The edge is a valley away from the k-points at which time reversal makes them meet, so it has no linear coefficient.", "Spins at the conduction edge: the band's two branches lie 5.4 meV apart. The edge is a valley away from the k-points at which time reversal makes them meet, so it has no linear coefficient.", "The remaining notes are on the crystal's structure and ground state.", "At its size, the gap in r²SCAN is typically 20 to 40% too narrow, by our tests, and can be under half the real one."]}, "run_times": {"this_property": ["r²SCAN+SOC single point with band energies (6 atoms, 168 k-points, with a search for the band edges over many further k-points): 15 s on 16 vCPUs (AMD EPYC)."]}}